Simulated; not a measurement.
{"formula": "Cs2AmF6", "space_group": "P-3m1", "property": "effective masses", "method": {"name": "r²SCAN without spin–orbit coupling or phonons, as the bare bands' conductivity masses, averaged over each edge's carriers at 300 K", "program": "The DFT code and BoltzTraP2 26.3.1"}, "notes": ["A carrier's mass is the harmonic mean over directions.", "The distance to the next band is the least at one k-point, among the states within 0.1 eV of the edge.", "The masses are averaged over magnetic domains.", "A density-of-states mass is that of one band with both spins which would hold as many carriers.", "The moments are held in their order, which a real crystal may have lost at 300 K. Another order, even of nearly the same energy, can halve or double a heavy mass.", "Values are capped at 50 mₑ. A heavier mass is only rough, and the interpolation's noise can make it far too light.", "In reality an actinide's 5f bands are much changed by spin–orbit coupling and by correlation, which are left out, so the figures for any edge that is made of them are only a rough guide.", "The remaining notes are on the crystal's structure and ground state.", "Rough estimates, from structures that learned potentials relaxed, put some other structures of this formula higher, and DFT didn't calculate them.", "Nearly all the compounds of Am from which the hull is built are copies of like elements' compounds, so a missing competing phase is likelier than usual.", "A partly filled 5f shell has several states in r²SCAN, and a calculation can end in one that is up to 0.1 eV per atom above the lowest, with another gap and another ranking of the magnetic orders. In our tests against measurement, r²SCAN bound trivalent americium too weakly, by about 0.8 eV for each Am atom, and tetravalent by 0.4. So it can make americium divalent where it really isn't.", "r²SCAN puts the filled 5f levels of americium too high and the empty ones too low, so the real gap may be much wider than r²SCAN's, as it was by 1.5 to 2 eV in our tests of three dioxides.", "r²SCAN can choose the wrong magnetic order, or give one to a crystal that really has none."], "caution": "Some of these results are doubtful; see the notes after them.", "structure": {"cell": {"a": 6.613, "c": 4.894}, "sites": [["Cs", "2d", "1/3", "2/3", 0.2941], ["Am", "1a", 0, 0, 0], ["F", "6i", 0.1602, 0.8398, 0.7713]], "relaxed_in": "r²SCAN", "starting_structure": "a guess, made by putting other elements into another crystal's structure, with its cell estimated from like compounds, by learned potentials and a fit to DFT's volumes"}, "values": {"electron_mass_mₑ": "over 50", "electron_masses_by_direction_mₑ": {"in the ab plane": 47, "along c": "over 50"}, "electron_density_of_states_mass_mₑ": 18, "effective_density_of_conduction_states_at_300_K_per_cm3": 1.9e+21, "conduction_bottom_at": "M", "distance_to_the_next_conduction_band_of_its_spin_eV": 0.08, "distance_to_the_conduction_bottom_of_the_other_spin_eV": 1.9, "hole_mass_mₑ": 46, "hole_masses_by_direction_mₑ": {"in the ab plane": 32, "along c": "over 50"}, "hole_density_of_states_mass_mₑ": 16, "effective_density_of_valence_states_at_300_K_per_cm3": 1.6e+21, "valence_top_at": "A", "distance_to_the_next_valence_band_of_its_spin_eV": 0.33, "distance_to_the_valence_top_of_the_other_spin_eV": 2.16}, "ground_state": {"method": "r²SCAN", "program": "dft", "energy_above_hull_meV_per_atom": 0, "magnetic_order": "ferromagnetic", "kind_of_order_is_decided_in_this_method": false}, "notes_on_the_results": {"notes": ["Electrons, whose edge lies at M: 47.4 mₑ in the ab plane and 170 along c, with a harmonic mean of 62. Their density-of-states mass, that of one band with both spins which would hold as many carriers as all their valleys do, is 17.6 mₑ. At the edge's own wavevector, the next band of its spin lies 0.17 eV higher. Among the states within 0.1 eV of the edge, that vertical distance falls to about 0.08 eV. The other spin's edge lies about 1.90 eV higher.", "Holes, whose edge lies at A: 32.5 mₑ in the ab plane and 270 along c, with a harmonic mean of 46.0. Their density-of-states mass, that of one band with both spins which would hold as many carriers as all their valleys do, is 15.8 mₑ. At the edge's own wavevector, the next band of its spin lies 0.41 eV lower. Among the states within 0.1 eV of the edge, that vertical distance falls to about 0.33 eV. The other spin's edge lies about 2.16 eV lower.", "HSE06 puts the valence top at Γ, so the holes' masses may differ from these.", "The gap of these bands, 1.27 eV, is well under HSE06's, 3.44, so their edges may be other states than the real ones, or have other shapes.", "The remaining notes are on the crystal's structure and ground state.", "The ground state's moments on americium are the spins alone, without the orbital moments that spin–orbit coupling brings. The real moments on americium, and their order, may be quite different, or they may vanish.", "The magnetic order is undecided, since the lowest states are too close to rank with confidence.", "A distortion to a lower symmetry strains the crystal by up to 1.4% and shifts atoms by up to 0.06 Å, which is averaged out in the structure that is given."], "on_the_method": {"known_error": "We have no test on magnets or on bands as narrow as its electrons' and holes', whose masses depend strongly on the functional, and whose real carriers often hop as small polarons."}}, "run_times": {"this_property": ["r²SCAN single point with band energies, 5 runs (9 atoms, 192 k-points, spin-polarised): from 29 s (bands at 1 k-point) to 68 s (bands at 320 k-points) on 16 vCPUs (Intel Xeon), summing to 3.9 min.", "BoltzTraP2, band interpolation and Boltzmann transport (9 atoms, 5 bands, 80 irreducible k-points): 5 s on 4 vCPUs (AMD EPYC).", "Together these used 62 vCPU-minutes."]}}